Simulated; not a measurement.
{"formula": "NiTiO3", "space_group": "R-3", "property": "each d shell's own U and V, and the gap and moments with them", "method": {"name": "linear response for U and V, starting from the crystal as relaxed in r²SCAN+U (U = 2.4 eV on Ni and 1.4 eV on Ti)", "program": "dft", "settings": {"element": "Ni"}, "run_in": "PBEsol+U+V", "as_run": ["The DFT code calculated U and V by linear response in PBEsol, in the ground state's magnetic order and with no atom moved, and repeated that until they were self-consistent."], "by_quantity": ["band gap, spin moment of Ni: PBEsol with its own U and V"], "in_general": "U, the repulsion within a d shell, and V, that with the ligands' p shells, come from their occupations' response to shifted levels, self-consistently in PBEsol, on the ground state's structure and magnetic order. A U belongs to its functional and orbitals, here the 2+ ions'. Gaps missed measured ones by 0.7 eV on average. A 3d oxide's valence top can be falsely O p, as in LiCoO₂. The DFT code calculates the states, their responses and each U and V. Our own scripts take means, gaps and orbitals' shares from its outputs, and the middle of any V that it gives only as a range.", "caveats": ["U and V are calculated, but the orbitals on which they act were chosen here partly for giving gaps nearer to some measured ones, perhaps including this crystal's."]}, "notes": ["The DFT code calculated U and V by linear response in PBEsol, in the ground state's magnetic order and with no atom moved, and repeated that until they were self-consistent."], "structure": {"cell": {"a": 5.042, "c": 13.797}, "sites": [["Ni", "6c", 0, 0, 0.1496], ["Ti", "6c", 0, 0, 0.356], ["O", "18f", 0.0157, 0.7015, 0.2533]], "relaxed_in": "r²SCAN+U (U = 2.4 eV on Ni and 1.4 eV on Ti)", "starting_structure": "a measured one from the Crystallography Open Database"}, "values": {"mean_U_by_linear_response_in_eV": 8.07, "mean_V_to_the_ligands_by_linear_response_in_eV": 0.96, "band_gap_by_PBEsol+U+V_in_eV": 4.23, "largest_moment_of_an_atom_by_PBEsol+U+V_in_μB": 1.71, "d_share_of_the_valence-band_top_by_PBEsol+U+V_in_%": 12}, "notes_on_the_results": {"notes": ["U: Ni 8.07 and Ti 5.79 eV. V: Ni–O 1.04 eV at 2.05 Å and 0.88 eV at 2.11 Å; Ti–O 1.19 eV at 1.87 Å and 0.93 eV at 2.10 Å.", "Raising the d levels of one Ni atom drives electrons out of its shell at 0.0623 per eV with the potential held, and at 0.0423 once the other electrons have responded. U is roughly the difference of those two rates' reciprocals.", "Occupations of the natural d orbitals, out of 1: Ni, 8.19 electrons, majority 1.00 × 5 and minority 0.99 × 3, 0.12 × 2; Ti, 1.98 electrons, 0.28 × 2, 0.14 × 3 of each spin.", "Band gap: U and V give 4.23 eV, the same U alone gives 3.83 eV, and plain PBEsol gives 0.96 eV.", "Moments within atomic spheres, with U and V, with the same U alone and with neither, in turn: Ni 1.71, 1.73 and 1.48 μB.", "Within 0.3 eV of the k-mesh's band edges, the valence band is 86% O p, 9% Ni d and 3% Ti d, and the conduction band 64% Ti d, 26% Ni d and 5% O p. Here d is counted on the 2+ ions' orbitals. So large a U sinks the filled d levels too far: the top came out mostly O p even in oxides whose real top is a 3d shell's, such as LiCoO₂, so this can't show whether the real top is d or p."]}, "run_times": {"this_calculation": ["PBEsol+U+V self-consistent Hubbard parameters by DFPT with ground states and bands (20 atoms, 16 k-points, 4-point q-mesh, spin-polarised): 39 min on 32 vCPUs (Intel Xeon)."]}}